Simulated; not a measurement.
{"formula": "BaSr(SeO4)2", "space_group": "R-3", "property": "infrared spectrum", "method": {"name": "r²SCAN, from the harmonic vibrations at Γ and the Born charges", "program": "dft", "known_error": "In our tests of r²SCAN on 200 measured infrared and Raman lines of 41 crystals, half of the frequencies were within 1.6% and nine in ten within 7%, soft ones worst, but no intensity was compared with a measurement."}, "notes": ["By symmetry, the optical modes are 5Ag + 5Eg, seen in Raman spectra alone; and 6Au + 6Eu, seen in infrared spectra alone.", "Only a few kinds of bond are examined in naming a mode's motion, so it may also stretch others.", "The lines are at their harmonic, transverse frequencies. Stability away from Γ wasn't calculated. Intensities are areas, averaged over directions and for a mole of the formula as it's written. A relative one has the largest as 100, and is null where symmetry forbids the line. Brackets give the direction of the field that is absorbed. Only the main shares of the kinetic energy are given.", "The remaining notes are on the crystal's structure and ground state.", "The gap in r²SCAN is typically 20 to 30% too narrow, by our tests."], "values": {"infrared_active_lines": 12, "strongest_line_cm-1": 854, "its_intensity_km_per_mol": 1881, "total_intensity_km_per_mol": 4516, "highest_polar_longitudinal_frequency_cm-1": 909, "lines": [{"frequency_cm-1": 60, "symmetry": "Eu (⊥ c)", "relative_intensity": 3, "raman_active": false, "kinetic_energy": "O 62%, Sr 18%, Ba 17%", "motion": "turns SeO₄ groups"}, {"frequency_cm-1": 92, "symmetry": "Eu (⊥ c)", "relative_intensity": 8, "raman_active": false, "kinetic_energy": "Ba 55%, O 24%"}, {"frequency_cm-1": 96, "symmetry": "Au (∥ c)", "relative_intensity": 5, "raman_active": false, "kinetic_energy": "O 52%, Sr 32%"}, {"frequency_cm-1": 102, "symmetry": "Eg", "relative_intensity": null, "raman_active": true, "kinetic_energy": "Se 52%, O 48%", "motion": "shifts SeO₄ groups"}, {"frequency_cm-1": 120, "symmetry": "Au (∥ c)", "relative_intensity": 1, "raman_active": false, "kinetic_energy": "Ba 67%"}, {"frequency_cm-1": 124, "symmetry": "Ag", "relative_intensity": null, "raman_active": true, "kinetic_energy": "Se 59%, O 41%", "motion": "shifts SeO₄ groups"}, {"frequency_cm-1": 146, "symmetry": "Eu (⊥ c)", "relative_intensity": 16, "raman_active": false, "kinetic_energy": "Sr 50%, O 36%"}, {"frequency_cm-1": 171, "symmetry": "Eg", "relative_intensity": null, "raman_active": true, "kinetic_energy": "O 95%", "motion": "turns SeO₄ groups"}, {"frequency_cm-1": 202, "symmetry": "Ag", "relative_intensity": null, "raman_active": true, "kinetic_energy": "O 94%", "motion": "turns SeO₄ groups"}, {"frequency_cm-1": 210, "symmetry": "Au (∥ c)", "relative_intensity": 5, "raman_active": false, "kinetic_energy": "O 55%, Sr 38%"}, {"frequency_cm-1": 332, "symmetry": "Eu (⊥ c)", "relative_intensity": 1, "raman_active": false, "kinetic_energy": "O 97%", "motion": "bends SeO₄ groups"}, {"frequency_cm-1": 353, "symmetry": "Eg", "relative_intensity": null, "raman_active": true, "kinetic_energy": "O 99%", "motion": "bends SeO₄ groups"}, {"frequency_cm-1": 401, "symmetry": "Au (∥ c)", "relative_intensity": 23, "raman_active": false, "kinetic_energy": "O 78%, Se 22%", "motion": "bends SeO₄ groups"}, {"frequency_cm-1": 413, "symmetry": "Eu (⊥ c)", "relative_intensity": 39, "raman_active": false, "kinetic_energy": "O 76%, Se 24%", "motion": "bends SeO₄ groups"}, {"frequency_cm-1": 423, "symmetry": "Eg", "relative_intensity": null, "raman_active": true, "kinetic_energy": "O 79%, Se 21%", "motion": "bends SeO₄ groups"}, {"frequency_cm-1": 443, "symmetry": "Ag", "relative_intensity": null, "raman_active": true, "kinetic_energy": "O 88%", "motion": "bends SeO₄ groups"}, {"frequency_cm-1": 839, "symmetry": "Au (∥ c)", "relative_intensity": 3, "raman_active": false, "kinetic_energy": "O 99%", "motion": "stretches Se–O symmetrically"}, {"frequency_cm-1": 840, "symmetry": "Ag", "relative_intensity": null, "raman_active": true, "kinetic_energy": "O 100%", "motion": "stretches Se–O symmetrically"}, {"frequency_cm-1": 854, "symmetry": "Eu (⊥ c)", "relative_intensity": 100, "raman_active": false, "kinetic_energy": "O 79%, Se 21%", "motion": "stretches Se–O antisymmetrically"}, {"frequency_cm-1": 864, "symmetry": "Eg", "relative_intensity": null, "raman_active": true, "kinetic_energy": "O 79%, Se 21%", "motion": "stretches Se–O antisymmetrically"}, {"frequency_cm-1": 868, "symmetry": "Au (∥ c)", "relative_intensity": 35, "raman_active": false, "kinetic_energy": "O 80%, Se 20%", "motion": "stretches Se–O antisymmetrically"}, {"frequency_cm-1": 893, "symmetry": "Ag", "relative_intensity": null, "raman_active": true, "kinetic_energy": "O 77%, Se 23%", "motion": "stretches Se–O antisymmetrically"}]}, "structure": {"cell": {"a": 5.334, "c": 23.062}, "sites": [["Ba", "3a", 0, 0, 0], ["Sr", "3b", 0, 0, 0.5], ["Se", "6c", 0, 0, 0.2548], ["O", "6c", 0, 0, 0.3262], ["O", "18f", 0.0219, 0.3967, 0.4346]], "relaxed_in": "r²SCAN", "starting_structure": "a calculated one from the Alexandria database"}, "ground_state": {"method": "r²SCAN", "program": "dft", "energy_above_hull_meV_per_atom": 52, "magnetic_order": "none"}, "notes_on_the_results": {"notes": ["The Born charges, as means over directions and each element's atoms, are 2.61 for Ba, 2.67 for Sr, 3.20 for Se and −1.46 for O. A line's dipole needn't follow from the mean Born charges, since their principal values run from −2.11 to −1.00 for O."]}, "run_times": {"this_property": ["r²SCAN DFPT Γ-point phonons, permittivity and Born charges with their ground state (12 atoms, 49 k-points, further k-points of its own for the field's response): 37 s on 16 vCPUs (Intel Xeon)."]}}